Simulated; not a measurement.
{"formula": "LaCuHf2N4", "space_group": "Cmcm", "property": "point defect", "of": {"defect": "Cu on Hf's site"}, "method": {"name": "HSE06 supercell at one k-point, with the atoms held where r²SCAN left them after a search in PBEsol, and corrected for its size", "program": "VASP 6.6.1, with our DFT code for the band gap and the permittivities, and pydefect 0.10.1 for the correction"}, "notes": ["Each charge's spin was chosen at a k-point that splits degenerate levels, and in PBEsol unless another came close there, so a higher one may be the true one. Only the nearest neighbours are listed, so longer bonds may be left out."], "caution": "Some of these results are doubtful; see the notes after them.", "values": {"host_band_gap_eV": 1.01, "stable_charges": null, "transition_levels": [{"charges": "0/-1", "above_valence_band_eV": null, "below_conduction_band_eV": null}, {"charges": "-1/-2", "above_valence_band_eV": null, "below_conduction_band_eV": null}, {"charges": "-2/-3", "above_valence_band_eV": 0.74, "below_conduction_band_eV": 0.26}]}, "structure": {"cell": {"a": 3.302, "b": 10.955, "c": 11.208}, "sites": [["La", "4c", 0, 0.1028, 0.25], ["Cu", "4c", 0, 0.8375, 0.25], ["Hf", "8f", 0, 0.3657, 0.0556], ["N", "4a", 0, 0, 0], ["N", "4c", 0, 0.4417, 0.25], ["N", "8f", 0, 0.2634, 0.6051]], "relaxed_in": "r²SCAN", "starting_structure": "a calculated one from the Alexandria database"}, "ground_state": {"method": "r²SCAN", "program": "our DFT code", "energy_above_hull_meV_per_atom": 38, "magnetic_order": "none"}, "notes_on_the_results": {"notes": ["Charges from −1 to −3 were calculated, in a supercell of 80 atoms whose images lie 9.9 Å apart. There, at one mean-value k-point, away from Γ, VASP relaxed twelve defect structures with PBEsol, and then, with r²SCAN, the best at each charge that the defect held. A relaxation stops, often at its first step in the second functional, once it is predicted to gain under 4 meV more in the first or 8 meV in the second, and that gain is counted. One that runs out of steps may have up to 50 meV left. The size correction (after Kumagai and Oba) uses a static permittivity of 37 to 90 by axis, from our DFT code's perturbation theory with r²SCAN. That functional gives this crystal a direct gap of only 0.50 eV, so the permittivity is a rough one, from a coarse k-mesh that avoids the points of high symmetry.", "VASP then ran HSE06 on four of the defect's structures and on the perfect cell, with the atoms held. Those are the states that were stable in r²SCAN or might become so, with any other spin that lay lowest in PBEsol but that neither of the two could hold, and the hybrid hasn't tested any other charge. The valence-band top is the perfect cell's highest level, moved by r²SCAN's step from its k-point to the true top, and the gap of 1.0 eV is HSE06's by our DFT code. These values leave out spin–orbit coupling, which hardly changes the ground state's gap.", "As the Fermi level rises through the gap, the defect's charge seems to go from 0 to −1, then −2, then −3. (0/−1) isn't settled: at a charge of 0, a further hole may well be held like the one before it, but this method can't show by how much. (−1/−2) isn't settled: at a charge of −1, a further hole may well be held like the one before it, but this method can't show by how much. (−2/−3) lies 0.74 eV above the valence-band top and 0.26 eV below the conduction-band bottom. It isn't known whether the defect can turn positive.", "Counting from the valence-band top, the study from r²SCAN's energies, in the same gap, has (0/−1) not settled; (−1/−2) at 0.43 eV; (−2/−3) at 0.86 eV.", "At a charge of −3, it has 3 N at 1.94 to 2.42 Å, where Hf had 6 N at 2.12 to 2.33 Å (of which 3 N are now 2.77 to 3.18 Å away), and lies 0.8 Å off the site. At a charge of −2, with one unpaired electron and 67% of the atoms' spin on two Cu and one N, it has 3 N at 2.08 to 2.12 Å, where Hf had 6 N at 2.12 to 2.33 Å (of which 3 N are now 2.99 to 3.03 Å away), and lies 0.6 Å off the site.", "Where Cu has a partly filled d or f shell, its levels are less sure, since its structures and spins come from semilocal functionals, and a hybrid too can misplace such a shell. That near the conduction-band bottom, and at so high a charge, (−2/−3) may not lie in the gap at all, given the error of the correction for the cell's size.", "These further numbers aren't settled. By HSE06's own states, at −1, −2 and −3, (−1/−2) lies 0.09 eV inside the valence band.", "The remaining notes are on the crystal's structure and ground state.", "In r²SCAN, a gap as narrow as this crystal's is often half the real one, or less."], "on_the_method": {"known_error": "This sort of defect wasn't checked systematically, but donors' levels deeper than 0.1 eV were 0.3 eV from measured ones on average, and anion vacancies' 0.5 eV."}}, "run_times": {"this_property": ["Our DFT code, r²SCAN single point (16 atoms, 48 k-points): 12 s on 4 vCPUs (AMD EPYC).", "Our DFT code, HSE06 single point with band energies (16 atoms, 96 k-points, bands at 2 k-points): 3.9 min on 16 vCPUs (AMD EPYC).", "Our DFT code, r²SCAN single point with band energies (16 atoms, 96 k-points, bands at 4 k-points): 17 s on 4 vCPUs (AMD EPYC).", "Our DFT code, r²SCAN DFPT permittivity and Born charges with their ground state (16 atoms, 40 k-points): 3.6 min on 16 vCPUs (AMD EPYC).", "Our DFT code, r²SCAN DFPT Γ-point phonons with their ground state (16 atoms, 40 k-points): 23 min on 16 vCPUs (AMD EPYC).", "pydefect, finite-size charge corrections, 31 runs: 2 to 7 s each on 4 vCPUs, summing to 1.7 min.", "Its runs, timed or not, include those on the perfect crystal, and the semilocal search for the defect's structures."]}}